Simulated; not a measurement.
{"formula": "Ba3OSeS", "space_group": "P2_1/m", "property": "refractive index and optical absorption", "method": {"name": "r²SCAN+rVV10 by independent particles, moved to HSE06's gap, without excitons, local fields, phonons or spin–orbit coupling", "program": "dft", "known_error": "In our tests on 54 crystals with direct gaps over 1.2 eV, it missed the refractive index measured below the gap by 3% on average, while Abbe numbers were about a quarter too high, and absorption near the edge was often only half the measured."}, "notes": ["The onsets share the error of HSE06's gap. In our tests on 150 semiconductors to which it gave 1 to 4 eV, HSE06 missed the measured gap by 0.3 eV on average, and was up to about 1 eV too narrow in ionic ones.", "The remaining notes are on the crystal's structure and ground state.", "The gap in r²SCAN+rVV10 is typically 20 to 30% too narrow, by our tests."], "caution": "Some of these results are doubtful; see the notes after them.", "structure": {"cell": {"a": 9.247, "b": 4.479, "c": 9.957, "beta": 101.39}, "sites": [["Ba", "2e", 0.0775, 0.25, 0.3385], ["Ba", "2e", 0.3289, 0.25, 0.986], ["Ba", "2e", 0.596, 0.25, 0.3416], ["O", "2e", 0.5929, 0.25, 0.1017], ["Se", "2e", 0.686, 0.25, 0.719], ["S", "2e", 0.1564, 0.25, 0.6499]], "relaxed_in": "r²SCAN+rVV10", "starting_structure": "a calculated one from the Alexandria database"}, "values": {"refractive_index_at_long_wavelengths": 2.03, "electronic_permittivity": 4.14, "refractive_index_at_589_nm": 2.14, "refractive_index_at_589_nm_by_polarisation": {"along b": 2.11, "at 39° from a": 2.12, "at 50° from c": 2.19}, "birefringence_at_long_wavelengths": 0.048, "birefringence_at_589_nm": 0.083, "abbe_number": null, "onset_of_direct_absorption_at_1_per_μm_eV": 2.93, "onset_above_band_gap_eV": 0.28, "onset_of_direct_absorption_at_10_per_μm_eV": 3.49, "direct_absorption_at_589_nm_per_μm": 0, "efficiency_of_an_ideal_solar_cell_0.5_μm_thick_by_direct_absorption_percent": 6.0}, "ground_state": {"method": "r²SCAN+rVV10", "program": "dft", "energy_above_hull_meV_per_atom": 104, "magnetic_order": "none"}, "notes_on_the_results": {"notes": ["Every transition is moved up by 0.74 eV, which makes the least direct gap 2.66 eV, as in HSE06. That is also its band gap, to within 0.02 eV.", "The transition across r²SCAN+rVV10's least direct gap, at Γ, is weak: its Kane energy 2|p|²/m is 0.17 eV, as a mean over polarisations. That is summed over the 2 transitions within about 0.03 eV of the lowest. The first transition at that point whose mean Kane energy is 1 eV or more lies 0.32 eV higher.", "Some polarisation reaches 1 per μm at 2.84 eV, and at 3.19 eV all of them do, a spread of 0.34 eV. The first polarisation lies at 35° from c and the last along b, 90° apart.", "Up to 10 eV, the mean ε₂, smoothed by 0.1 eV, has a peak of 5.2 at 7.3 eV.", "The mean index rises by 0.0996 from 656 to 486 nm, for an Abbe number of 11.4, which doesn't count, since the crystal absorbs at or near those wavelengths.", "Sunlight (AM1.5G) offers 4.5 mA/cm² above the band gap of 2.65 eV, of which a film 500 nm thick on a mirror, with no reflection at its front, absorbs 2.8. With only the radiative loss of a perfect absorber with that gap, a film's efficiency would be 6.0%.", "Spin–orbit coupling, which is left out, narrows the band gap by 0.06 eV, and may move the onsets by as much."]}, "run_times": {"this_property": ["HSE06 single point with band energies (12 atoms, 30 k-points, bands at 7 k-points): 22 s on 16 vCPUs (AMD EPYC).", "r²SCAN+rVV10 single point with independent-particle optics (12 atoms, 48 k-points, 158 bands, k·p interpolation between the k-points): 86 s on 4 vCPUs (AMD EPYC).", "r²SCAN+rVV10 single point with independent-particle optics (12 atoms, 48 k-points, 1 k-point for the optics, 55 empty bands): 41 s on 4 vCPUs (AMD EPYC).", "Together these used 14 vCPU-minutes."]}}